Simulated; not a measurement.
{"title": "Dissociative adsorption, on bare Nb(110): TiCl₄ dissociates at its bond to Cl", "sort": "dissociative adsorption", "process": "Steps of this sort occur in chemical vapour and atomic layer deposition. These molecules and this surface are one of many combinations that were calculated for comparison, and need not be a working process.", "equation": "TiCl₄ → TiCl₃* + Cl*", "notation": "A star marks what is bound to the surface.", "surface": "bare Nb(110)", "molecules": ["TiCl₄, titanium tetrachloride"], "series": [{"series": "on several surfaces: TiCl₄ dissociates at its bond to Cl", "what_changes": "the surface", "here": "bare Nb(110)"}, {"series": "on bare Nb(110): TiL₄ dissociates at its bond to L", "what_changes": "the ligand L", "here": "Cl"}], "method": {"slab": "The slab was cut from the bulk crystal, with 4 atomic layers. The lowest 2 are held at the bulk's places. The cell has r²SCAN+rVV10's own lattice constants. For this record DFT relaxed all but the 32 held atoms of the slab's 64 (Nb₆₄), in a periodic cell of 11.41 by 11.41 Å at 109° (1.23 nm²) that is 25 Å high.", "dft": "Plane-wave PAW DFT in our DFT code, with a cutoff of 510 eV (around which the plane waves fade out), a 3×3 mesh of k-points centred on Γ, Gaussian smearing of 0.2 eV and a dipole correction. Each gas is one molecule in a box, at the same cutoff. Structures were converged on r²SCAN+rVV10's own forces, to 0.03 eV/Å unless a doubt says otherwise, by our optimiser, in which a learned potential only chooses the next point. Each energy is then a single point with a search for lower electronic states, magnetic ones included. The values in rev-vdW-DF2 and RPBE are such single points on r²SCAN+rVV10's structures, and not those methods' own minima or saddles. RPBE has no dispersion term, so can put a state that dispersion binds, as it does a large adsorbed molecule, far too high.", "search": "Paths were searched with the potential PET-MAD (PET-MAD-S 1.6, learned from r²SCAN without spin), with D3(BJ) added. From 8 choices of reacting atoms it relaxed 224 poses with the bonds half made, tried to climb from 32 of them to saddles, and drove the bonds from 20 other starts, and found 29 paths, repeats included. The choices were of these sorts: over one Nb atom; with the molecule's Ti brought to a Nb atom bonded to ten Nb, and its Cl to a Nb atom bonded to ten Nb; with only the ligand brought to a Nb atom bonded to ten Nb. A second learned potential made 169 further searches for saddles and relaxed 200 poses of the adsorbed gas. The path that is given began as the second potential's proposal. 4 of the lowest paths were then tried in DFT. Each saddle has a negative curvature in DFT, and was followed down on both sides. A lower path, or another reaction altogether, may exist. Any barrier between the gas and the path's start wasn't searched for in DFT.", "zero_point_terms": "They are harmonic, from the vibrations of 6 atoms at and around the reacting bonds, with all the others held. Each is for r²SCAN+rVV10's own states, and needn't suit a method whose value is between others.", "warnings": "The optimiser's points go through the program's interface for dynamics, which can warn of a trajectory's energy whenever the search jumps to an unrelated structure. A real change of electronic state at a given structure shows against its single point, and is then listed as a doubt."}, "known_errors": ["This sort of step missed our check against measurements. Against 10 barriers from the gas to the dissociation of H₂, CH₄ and NH₃ on elemental metals, derived from experiments, r²SCAN+rVV10 was off by 0.34 eV on average (55% of their mean size), and too low in 9. Of 24 differences over 0.3 eV between those cases, r²SCAN+rVV10 had the right sign in 24, and was off by 0.26 eV (35%) on average. Most of the references are for a rigid face, where ours relaxes. That of H₂ on Ru is on the way in from the gas, where ours is a later saddle. No precursor was checked.", "In 97 random steps of this kind, searched with one potential, a second search with twice the tries found a path more than 0.1 eV lower, or one with no barrier, in 16, where barriers averaged 0.9 eV. Three slower ones hadn't ended, and neither search can find a mechanism that wasn't among its routes.", "On our structures, mostly of non-metals, VASP's single points repeated 133 of r²SCAN+rVV10's barriers to 0.008 eV on average (1% of their mean size), and 159 reaction energies to 0.012 eV (1%). A finer k-mesh moved such values by under 0.01 eV on average (under 1%), and by 0.17 eV at most.", "Energies are electronic ones, extrapolated to no smearing, with no zero-point, thermal or entropy terms and no spin–orbit coupling. They hold for this slab and coverage, and the slab's size wasn't varied for this case."], "doubts": ["Some of these results are doubtful; see the notes after them."], "reacting_bonds": {"site_and_mechanism": "with only the ligand brought to a Nb atom bonded to ten Nb", "bonds_to_break": ["Ti65–Cl67"], "pairs_that_the_search_drew_together": ["Cl67–Nb52"]}, "outcome": "One saddle was found on the path.", "values": [{"quantity": "barrier", "definition": "The energy of the saddle less that of the path's start.", "eV": {"r²SCAN+rVV10": 0.22, "rev-vdW-DF2": 0.21, "RPBE": 0.17}, "agreement": "The slab's 2 methods with dispersion span 0.01 eV, or 5% of r²SCAN+rVV10's value.", "zero_point_term_to_add_eV": {"r²SCAN+rVV10": -0.02}}, {"quantity": "saddle's energy from the gas", "definition": "The energy of the saddle less that of the reactants apart. It's negative where the saddle lies below the gas's level.", "eV": {"r²SCAN+rVV10": -4.79, "rev-vdW-DF2": -4.1, "RPBE": -2.06}, "agreement": "The slab's 2 methods with dispersion agree on the sign, and span 0.69 eV, or 14% of r²SCAN+rVV10's value. RPBE, without dispersion, has the same sign as r²SCAN+rVV10.", "zero_point_term_to_add_eV": {"r²SCAN+rVV10": 0.01}}, {"quantity": "reverse barrier", "definition": "The energy of the saddle less that of the path's end.", "eV": {"r²SCAN+rVV10": 0.03, "rev-vdW-DF2": 0.04, "RPBE": 0.06}, "agreement": "The slab's 2 methods with dispersion span 0.01 eV.", "zero_point_term_to_add_eV": {"r²SCAN+rVV10": -0.01}}, {"quantity": "adsorption energy", "definition": "The energy of the path's start less that of the reactants apart. It's negative where the gas binds, before it reacts. Places near the reacting sites were searched, and DFT also began from the lowest pose of a separate search over the whole face.", "eV": {"r²SCAN+rVV10": -5.01, "rev-vdW-DF2": -4.32, "RPBE": -2.23}, "agreement": "The slab's 2 methods with dispersion agree on the sign, and span 0.69 eV, or 14% of r²SCAN+rVV10's value. RPBE, without dispersion, has the same sign as r²SCAN+rVV10.", "zero_point_term_to_add_eV": {"r²SCAN+rVV10": 0.03}}, {"quantity": "reaction energy", "definition": "The energy of the path's end less that of the reactants apart. It's negative where the step releases energy. The product is the minimum in which this path ends, and may not be the lowest.", "eV": {"r²SCAN+rVV10": -4.81, "rev-vdW-DF2": -4.15, "RPBE": -2.12}, "agreement": "The slab's 2 methods with dispersion agree on the sign, and span 0.66 eV, or 14% of r²SCAN+rVV10's value. RPBE, without dispersion, has the same sign as r²SCAN+rVV10.", "zero_point_term_to_add_eV": {"r²SCAN+rVV10": 0.02}}, {"quantity": "reaction energy to the lowest product found", "definition": "The same equation's energy, to the lowest product of a separate search over sites and conformers, which a learned potential proposed and DFT relaxed. No path to that product was calculated. This case's series take this value. Its route or site, before it relaxed: with only the ligand brought to a Nb atom bonded to ten Nb. In it Ti65 is bonded to Nb62, Cl69, Cl67, Cl68, Nb58, Nb57 and Nb61; Cl66 is bonded to Nb63, Nb52 and Nb51.", "eV": {"r²SCAN+rVV10": -4.86, "rev-vdW-DF2": -4.19, "RPBE": -2.25}, "agreement": "The slab's 2 methods with dispersion agree on the sign, and span 0.67 eV, or 14% of r²SCAN+rVV10's value. RPBE, without dispersion, has the same sign as r²SCAN+rVV10."}], "rate_constants": {"about": "log₁₀ of rates in s⁻¹ over one saddle at one site, by harmonic transition-state theory. Each takes its method's energies, and r²SCAN+rVV10's quantum vibrations of the atoms that the zero-point terms cover, with those under 50 cm⁻¹ raised to that. The spread is that of the methods with dispersion. It isn't the whole error, since tunnelling, other paths, anharmonic motion and the other atoms' entropy are left out. None is given where a barrier is too low for the theory, or from a molecule that the method binds by under 3kT. They haven't been checked against measurements, and aren't rates of growth or etching.", "tables": [{"of": "From the path's start over the saddle. The molecule can desorb instead, so this doesn't rank gases by how readily they react.", "rates": [{"celsius": 100, "log10_per_second": {"r²SCAN+rVV10": 9.9, "rev-vdW-DF2": 10.0, "RPBE": 10.6}, "spread_in_decades": 0.1}, {"celsius": 200, "log10_per_second": {"r²SCAN+rVV10": 10.6, "rev-vdW-DF2": 10.7, "RPBE": 11.1}, "spread_in_decades": 0.1}, {"celsius": 300, "log10_per_second": {"r²SCAN+rVV10": 11.0, "rev-vdW-DF2": 11.0, "RPBE": 11.4}, "spread_in_decades": 0.0}, {"celsius": 400, "log10_per_second": {"r²SCAN+rVV10": 11.3, "rev-vdW-DF2": 11.3, "RPBE": 11.7}, "spread_in_decades": 0.0}]}, {"of": "Backwards from the path's end over the saddle.", "rates": [{"celsius": 100, "log10_per_second": {"r²SCAN+rVV10": null, "rev-vdW-DF2": 12.0, "RPBE": 11.7}}, {"celsius": 200, "log10_per_second": {"r²SCAN+rVV10": null, "rev-vdW-DF2": 12.1, "RPBE": 11.9}}, {"celsius": 300, "log10_per_second": {"r²SCAN+rVV10": null, "rev-vdW-DF2": 12.2, "RPBE": 12.0}}, {"celsius": 400, "log10_per_second": {"r²SCAN+rVV10": null, "rev-vdW-DF2": 12.2, "RPBE": 12.1}}]}]}, "notes": ["In the potential, 10 of the 29 paths that were found reached the product with no saddle.", "DFT's first path had no barrier, and ended on the surface, before anything left, at -4.38 eV from the reactants apart in r²SCAN+rVV10. It then tried the proposed paths whose products the potential put lower. This record gives the second path. The first's last energy is -4.38 eV.", "In rev-vdW-DF2 the atoms' moments differ much from r²SCAN+rVV10's in the saddle and the path's end.", "In RPBE the atoms' moments differ much from r²SCAN+rVV10's in the saddle and the path's end."], "states": {"about": "All of these are r²SCAN+rVV10's, unless a key names another method. An atom's number is its place in the cell, and a bonded neighbour is any atom within about 1.3 times the sum of the covalent radii, which at a saddle can be a mere contact. Energies count from the surface before the step, with any arriving gas far away. An imaginary wavenumber is from DFT's curvature along a direction that the optimiser's model gave, so its size is a lower limit. Atoms' moments are Hirshfeld's. Where a molecule has no bound empty level, its LUMO is a state of its box. A d band's centre is taken from 10 eV below the Fermi level to 5 eV above. The dipole is the whole cell's, and is positive where its positive end is on top.", "in_order": [{"state": "the surface before the step", "is": "a minimum", "bonded_neighbours_Å": {"Nb52": "10 Nb at 2.78 to 3.29"}, "bader_charges_e": {"Nb52": -0.11}, "work_function_eV": 4.67, "d_band_centres_from_the_fermi_level_eV": {"Nb52": 0.74}, "dipole_e_Å": 0.04}, {"state": "the arriving gas", "is": "a molecule of TiCl₄", "lengths_Å": {"Ti65–Cl67": 2.17}, "bonded_neighbours_Å": {"Ti65": "Cl69 2.17, Cl67 2.17, Cl68 2.17, Cl66 2.17", "Cl67": "Ti65 2.17"}, "bader_charges_e": {"Ti65": 2.03, "Cl67": -0.51}, "homo_lumo_gap_eV": {"r²SCAN+rVV10": 4.07}}, {"state": "the path's start", "is": "a minimum", "energy_eV": -5.01, "lengths_Å": {"Ti65–Cl67": 2.47, "Cl67–Nb52": 2.7}, "bonded_neighbours_Å": {"Nb52": "Ti65 2.60, Cl66 2.70, Cl67 2.70, 10 Nb at 2.74 to 3.40", "Ti65": "Cl67 2.47, Cl68 2.47, Cl66 2.47, Cl69 2.47, Nb53 2.60, Nb52 2.60, Nb49 3.10, Nb56 3.10", "Cl67": "Ti65 2.47, Nb64 2.67, Nb49 2.67, Nb52 2.70"}, "bader_charges_e": {"Nb52": 0.23, "Ti65": 1.07, "Cl67": -0.77, "sum over the atoms from the gas": -2.0}, "moments_muB": {"cell": 0.37, "Nb52": -0.07, "Ti65": 0.57, "Cl67": 0.01}, "work_function_eV": 3.9, "dipole_e_Å": 0.55, "other_bonds_since_the_reactants": "Nb49–Ti65, Nb49–Cl67, Nb49–Cl69, Nb51–Cl66, Nb52–Ti65, Nb52–Cl66, Nb53–Ti65, Nb53–Cl68 and 7 more formed"}, {"state": "the saddle", "is": "a saddle", "energy_eV": -4.79, "lengths_Å": {"Ti65–Cl67": 3.05, "Cl67–Nb52": 3.38}, "imaginary_wavenumber_per_cm": 74, "bonded_neighbours_Å": {"Nb52": "Ti65 2.61, 10 Nb at 2.68 to 3.39, Cl66 2.69", "Ti65": "Cl69 2.45, Cl66 2.47, Cl68 2.52, Nb53 2.60, Nb52 2.61, Nb49 2.95, Nb56 3.18", "Cl67": "Nb64 2.57, Nb49 2.61, Nb61 2.80"}, "bader_charges_e": {"Nb52": 0.12, "Ti65": 1.0, "Cl67": -0.76, "sum over the atoms from the gas": -2.07}, "moments_muB": {"cell": 0.6, "Nb52": -0.05, "Ti65": 0.92, "Cl67": 0.01}, "work_function_eV": 3.91, "dipole_e_Å": 0.55, "other_bonds_since_the_reactants": "Nb49–Ti65, Nb49–Cl67, Nb49–Cl69, Nb51–Cl66, Nb52–Ti65, Nb52–Cl66, Nb53–Ti65, Nb53–Cl68 and 8 more formed"}, {"state": "the path's end", "is": "a minimum", "energy_eV": -4.81, "lengths_Å": {"Ti65–Cl67": 3.51, "Cl67–Nb52": 3.69}, "bonded_neighbours_Å": {"Nb52": "Ti65 2.63, 10 Nb at 2.69 to 3.39, Cl66 2.72", "Ti65": "Cl69 2.44, Cl66 2.45, Cl68 2.50, Nb53 2.58, Nb52 2.63, Nb49 2.99, Nb56 3.12", "Cl67": "Nb64 2.57, Nb61 2.58, Nb49 2.67"}, "bader_charges_e": {"Nb52": 0.09, "Ti65": 0.97, "Cl67": -0.76, "sum over the atoms from the gas": -2.1}, "moments_muB": {"cell": 0.58, "Nb52": -0.04, "Ti65": 0.9, "Cl67": 0.0}, "work_function_eV": 3.89, "dipole_e_Å": 0.56, "other_bonds_since_the_reactants": "Nb49–Ti65, Nb49–Cl67, Nb49–Cl69, Nb51–Cl66, Nb52–Ti65, Nb52–Cl66, Nb53–Ti65, Nb53–Cl68 and 8 more formed"}]}, "structures": {"about": "Positions in Å of the reacting groups and the atoms that hold them, with the vacuum along +z. The slab is periodic in its plane, so two bonded atoms may be printed a cell apart. The minima and saddles are r²SCAN+rVV10's.", "the path's start": "Nb49 3.70 5.45 13.00; Nb51 5.72 -0.06 12.92; Nb52 4.72 2.65 12.93; Nb53 6.68 5.42 12.93; Nb54 5.69 8.13 12.92; Nb56 7.71 2.62 13.00; Nb57 9.57 5.39 12.92; Nb61 0.83 5.45 12.92; Nb64 1.84 2.68 12.92; Ti65 5.70 4.04 14.90; Cl66 6.19 1.61 14.95; Cl67 3.26 3.68 14.95; Cl68 8.15 4.39 14.95; Cl69 5.22 6.46 14.95", "the saddle": "Nb49 3.77 5.46 12.97; Nb51 5.71 -0.06 12.91; Nb52 4.69 2.66 12.85; Nb53 6.65 5.42 12.93; Nb54 5.70 8.14 12.92; Nb56 7.69 2.60 13.02; Nb57 9.55 5.38 12.95; Nb61 0.87 5.43 12.98; Nb64 1.86 2.65 12.97; Ti65 5.56 4.07 14.87; Cl66 6.06 1.65 14.94; Cl67 2.51 4.23 14.90; Cl68 8.05 4.38 14.94; Cl69 5.20 6.49 14.95", "the path's end": "Nb49 3.78 5.39 13.00; Nb51 5.73 -0.07 12.90; Nb52 4.71 2.64 12.86; Nb53 6.67 5.40 12.94; Nb54 5.69 8.12 12.92; Nb56 7.72 2.59 13.01; Nb57 9.54 5.40 12.93; Nb61 0.83 5.48 12.96; Nb64 1.88 2.67 12.99; Ti65 5.66 4.02 14.87; Cl66 6.12 1.61 14.93; Cl67 2.17 4.40 14.88; Cl68 8.14 4.37 14.93; Cl69 5.22 6.42 14.97"}, "notes_on_the_results": {"doubts": ["At the path's start the molecule lies flat, and all four Cl atoms are already shared with the metal: each is in a hollow of three Nb atoms (2.7 Å), and 2.47 Å from Ti. So the adsorption energy includes those bonds, and the barrier is only that of one Cl atom's move away from Ti.", "The single point of the lowest product has a force of 0.34 eV/Å, where the run that made its structure had 0.02. That run had no spin, and the single point has moments.", "One of the potential's lowest adsorbed complexes reacted as DFT relaxed it, by this step or another, so there may be a way with no barrier, or a deeper well before the saddle.", "The single point of the path's start has a force of 0.12 eV/Å, where the run that made its structure had 0.01. That run had no spin, and the single point has moments.", "The single point of the saddle has a force of 0.33 eV/Å, where the run that made its structure had 0.01. That run had no spin, and the single point has moments.", "The single point of the path's end has a force of 0.31 eV/Å, where the run that made its structure had 0.01. That run had no spin, and the single point has moments."]}, "run_times": ["search for the step's paths with the learned potential PET-MAD and D3(BJ) (69 atoms): 1,527 s on 16 vCPUs (Intel Xeon).", "first guesses at the step's saddles with the learned potential PET-MAD and D3(BJ) (69 atoms): 207 s on 16 vCPUs (AMD EPYC).", "searches for saddles and their ends with a learned potential, and not DFT, 3 runs (69 atoms): 17 to 65 s each on one shared H100.", "turning groups about their bonds, with no energies: 2 s on 4 vCPUs (Intel Xeon).", "relaxations with a learned potential, and not DFT, 2 runs (69 atoms): 25 to 34 s each on one shared H100.", "checks of the proposed structures with the learned potential PET-MAD and D3(BJ), 2 runs (69 atoms): 21 to 47 s each on 8 vCPUs (AMD EPYC, Intel Xeon).", "r²SCAN+rVV10 relaxation in our DFT code, with the learned potential PET-MAD choosing the steps, 20 runs (64 to 69 atoms): 115 to 532 s each on 16 vCPUs (AMD EPYC, AMD EPYC 9755, Intel Xeon, Intel Xeon 6975P-C).", "r²SCAN+rVV10 single point in our DFT code, with a search for lower electronic states, 25 runs (64 to 69 atoms): 905 to 3,285 s each on 16 vCPUs (AMD EPYC, AMD EPYC 9755, Intel Xeon, Intel Xeon 6975P-C, Intel Xeon Platinum 8124M).", "r²SCAN+rVV10 relaxation of a molecule in our DFT code, with the learned potential PET-MAD choosing the steps (5 atoms): 15 s on 8 vCPUs (AMD EPYC).", "r²SCAN+rVV10 single point of a molecule in our DFT code, with a search for lower electronic states (5 atoms): 28 s on 8 vCPUs (AMD EPYC).", "r²SCAN+rVV10 search for saddles and their ends in our DFT code, with the learned potential PET-MAD choosing the steps, 2 runs (69 atoms): 2,061 to 3,951 s each on 16 vCPUs (AMD EPYC, AMD EPYC 9755).", "r²SCAN+rVV10 relaxation in our DFT code, with the learned potential PET-MAD choosing the steps, 8 runs (69 atoms): 453 to 1,515 s each on 32 vCPUs (AMD EPYC, AMD EPYC 9755, Intel Xeon).", "r²SCAN+rVV10 single point in our DFT code, with a search for lower electronic states, 8 runs (69 atoms): 466 to 1,116 s each on 32 vCPUs (AMD EPYC, AMD EPYC 9755, Intel Xeon).", "search for the lowest product with the learned potential PET-MAD and D3(BJ) (69 atoms): 194 s on 16 vCPUs (AMD EPYC).", "rev-vdW-DF2 single point in our DFT code, with a search for lower electronic states, 2 runs (69 atoms): 338 to 380 s each on 32 vCPUs (AMD EPYC 9755, Intel Xeon).", "RPBE single point in our DFT code, with a search for lower electronic states, 2 runs (69 atoms): 204 to 357 s each on 32 vCPUs (AMD EPYC, AMD EPYC 9755).", "rev-vdW-DF2 single point of a molecule in our DFT code, with a search for lower electronic states (5 atoms): 15 s on 8 vCPUs (AMD EPYC).", "RPBE single point of a molecule in our DFT code, with a search for lower electronic states (5 atoms): 8 s on 8 vCPUs (AMD EPYC).", "rev-vdW-DF2 single point in our DFT code, with a search for lower electronic states, 2 runs (64 atoms): 366 to 586 s each on 16 vCPUs (AMD EPYC, Intel Xeon).", "RPBE single point in our DFT code, with a search for lower electronic states, 2 runs (64 atoms): 292 to 357 s each on 16 vCPUs (AMD EPYC).", "rev-vdW-DF2 single points on 2 structures in our DFT code, with a search for lower electronic states (69 atoms): 723 s on 32 vCPUs (AMD EPYC 9755).", "RPBE single points on 2 structures in our DFT code, with a search for lower electronic states (69 atoms): 831 s on 32 vCPUs (AMD EPYC 9755).", "r²SCAN+rVV10 force constants by finite differences in our DFT code, 7 runs (64 to 69 atoms): 237 to 3,696 s each on 16 vCPUs (AMD EPYC, AMD EPYC 9755, Intel Xeon, Intel Xeon Platinum 8124M).", "r²SCAN+rVV10 force constants by finite differences in our DFT code (5 atoms): 82 s on 8 vCPUs (AMD EPYC).", "rev-vdW-DF2 single points on 3 structures in our DFT code, with a search for lower electronic states (69 atoms): 1,057 s on 32 vCPUs (AMD EPYC 9755).", "RPBE single points on 3 structures in our DFT code, with a search for lower electronic states (69 atoms): 927 s on 32 vCPUs (AMD EPYC 9755)."]}